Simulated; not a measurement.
{"formula": "Ni2SnTe", "space_group": "P-6m2", "property": "plasma frequency and Fermi velocity", "method": {"name": "r²SCAN", "program": "The DFT code and BoltzTraP2 26.3.1", "known_error": "In our tests on 28 metals, its plasma frequencies missed the measured ones by 13% in the median and were mostly too high, most of all in the magnets Fe and FeSn, at 1.7 and 2.6 times the measured."}, "notes": ["BoltzTraP2 interpolated the bands from 231 irreducible k-points. The sums over the Fermi surface are at 300 K, without spin–orbit coupling. The plasma frequency is Drude's, unscreened. All electrons are taken to have one mean free path λ, which isn't calculated. Correlations that make electrons heavier are left out."], "values": {"plasma_frequency_eV": 4.72, "rms_fermi_velocity_1e5_m_per_s": 5.94, "resistivity_times_mean_free_path_1e-16_ohm_m2": 14.4, "lowest_plasma_frequency_eV": 4.01, "highest_plasma_frequency_eV": 5.04, "resistivity_times_mean_free_path_along_best_axis_1e-16_ohm_m2": 12.8, "resistivity_times_mean_free_path_along_worst_axis_1e-16_ohm_m2": 18.8}, "structure": {"cell": {"a": 3.942, "c": 5.17}, "sites": [["Ni", "2g", 0, 0, 0.2504], ["Sn", "1c", "1/3", "2/3", 0], ["Te", "1f", "2/3", "1/3", 0.5]], "relaxed_in": "r²SCAN", "starting_structure": "a calculated one, made by putting other elements into a structure from the Materials Project or the Crystallography Open Database and relaxing it with the learned potential PET-OMat"}, "ground_state": {"method": "r²SCAN", "program": "dft", "energy_above_hull_meV_per_atom": 23, "magnetic_order": "none"}, "notes_on_the_results": {"notes": ["The plasma frequency is 5.04 eV in the ab plane and 4.01 along c, with a root mean square of 4.72. On their own k-mesh, these sums have 0.42 states per eV and atom at the Fermi level.", "The resistivity times λ is 12.8 × 10⁻¹⁶ Ω m² in the ab plane and 18.8 along c, with a harmonic mean of 14.4."]}, "run_times": {"this_property": ["r²SCAN single point with band energies, 3 runs (4 atoms, 800 k-points): from 11 s (bands at 95 k-points) to 19 s (bands at 320 k-points) on 4 vCPUs (AMD EPYC), summing to 43 s.", "BoltzTraP2, band interpolation and Boltzmann transport, 2 runs (4 atoms, 4 bands): 8 s (95 irreducible k-points) and 8 s (231 irreducible k-points) on 4 vCPUs (AMD EPYC).", "Together these used 3.9 vCPU-minutes."]}}